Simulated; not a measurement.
{"formula": "AuAl", "space_group": "P2_1/m", "property": "surface energy and work function", "of": {"face": "(0 0 1)", "terminations": ["Al, with Au at 1.01 Å beneath it as cut", "Al, with Au at 1.10 Å beneath it as cut"]}, "method": {"name": "r²SCAN on a slab", "program": "dft", "known_error": "In our r²SCAN tests, work functions were 0.2 eV too low on average and up to 0.7 (37 faces of 16 crystals), and five elements' mean surface energies within 21% of measurement; compounds' are untested."}, "notes": ["The surface stress is rough: in our test on one face of a metal, it went from 0.8 to 1.9 N/m with the mesh and the thickness.", "The cut breaks 28.0 Au–Al (2.61 to 2.75 Å) and 4.7 Au–Au (3.07 Å) bonds per nm², for the two new faces together.", "The slab's two sides differ, so its energy and stress are their means, and any pair of numbers is in the order of the terminations.", "The slab is bare and stoichiometric. A learned potential (PET-OMat) chose its cut and starting positions, from which r²SCAN relaxed it, with its middle held. A reconstruction may have been missed, and no other thickness was tried.", "The values leave out spin–orbit coupling."], "structure": {"cell": {"a": 6.339, "b": 3.378, "c": 6.403, "beta": 92.9}, "sites": [["Au", "2e", 0.1879, 0.25, 0.5068], ["Au", "2e", 0.3084, 0.25, 0.9769], ["Al", "2e", 0.5475, 0.25, 0.3212], ["Al", "2e", 0.9193, 0.25, 0.8196]], "relaxed_in": "r²SCAN", "starting_structure": "a calculated one from the Materials Project", "slab": {"atoms": 24, "thickness_A": 19.2, "surface_cell": {"a": 3.38, "b": 6.34, "gamma": 90.0}}}, "values": {"mean_surface_energy_J_per_m2": 1.26, "work_function_eV": [4.36, 4.46], "mean_tensile_surface_stress_averaged_over_directions_N_per_m": 0.6, "outer_atoms_move_out_from_slab_middle_A": [{"Al": -0.23}, {"Al": -0.15}]}, "ground_state": {"method": "r²SCAN", "program": "dft", "energy_above_hull_meV_per_atom": 0, "magnetic_order": "none"}, "notes_on_the_results": {"notes": ["Another cut of this face gives 1.22 J/m², as the mean of its two sides."]}, "run_times": {"this_property": ["The learned potential PET-OMat, first guess at the structure, which DFT may not use (8 atoms): 8 s on 4 vCPUs (Intel Xeon).", "The learned potential PET-OMat, screening and relaxations of candidate slabs, 3 runs (at most 112 atoms): from 62 s (1 face) to 4.3 min (14 faces) on 16 vCPUs (AMD EPYC), summing to 7.2 min.", "r²SCAN relaxation in a fixed cell, 5 runs (cell with vacuum): from 60 s (24 atoms, 66 k-points, 5 steps) to 13 min (48 atoms, 36 k-points, 13 steps) on 16 vCPUs (AMD EPYC), summing to 23 min.", "r²SCAN single point, 10 runs: from 11 s (8 atoms, 1,584 k-points) to 3.0 min (48 atoms, 72 k-points, cell with vacuum) on 16 vCPUs, summing to 8.9 min.", "Together these used 10 vCPU-hours.", "These runs were for 5 cuts of its faces together."]}}